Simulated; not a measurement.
{"formula": "K2TlNpS4", "space_group": "P2/m", "property": "Bader charges", "method": {"name": "r²SCAN+rVV10, with Bader's analysis of the density", "program": "our DFT code", "known_error": "In our tests on over 100 crystals, our DFT code's and VASP's mean charges of an element differed by 0.01 e in the median, and by about 0.3 e at most, in perchlorates, where our DFT code's match a calculation with all the electrons."}, "notes": ["Sites are numbered by element in the order of the structure's list, and are given only where an element's atoms differ by 0.05 e or more.", "A Bader charge is not an oxidation state: in a salt it's usually smaller, and in an alloy it also counts how the atoms share the space.", "Our own script averages the atoms' charges, and gives any maximum of the density on a bond between two like atoms of a non-metal or metalloid to those atoms.", "The values leave out spin–orbit coupling.", "The remaining notes are on the crystal's structure and ground state.", "A partly filled 5f shell has several states in r²SCAN, and a calculation can end in one that is up to 0.1 eV per atom above the lowest, with another gap and another ranking of the magnetic orders.", "The ground state's moments on neptunium are the spins alone, without the orbital moments that spin–orbit coupling brings. The real moments on neptunium, and their order, may be quite different, or they may vanish.", "r²SCAN puts the filled 5f levels of neptunium too high and the empty ones too low, so the real gap may be much wider than r²SCAN's.", "r²SCAN+rVV10 can choose the wrong magnetic order, or give one to a crystal that really has none."], "values": {"mean_charges_e": {"K": 0.81, "Tl": 0.63, "Np": 2.02, "S": -1.07}, "charges_of_unlike_sites_e": {"S1": -0.99, "S2": -1.15}, "mean_basin_volumes_Å3": {"K": 21.6, "Tl": 27.9, "Np": 19.1, "S": 32.2}}, "structure": {"cell": {"a": 7.484, "b": 4.121, "c": 7.486, "beta": 108.42}, "sites": [["K", "1a", 0, 0, 0], ["K", "1f", 0, 0.5, 0.5], ["Tl", "1e", 0.5, 0.5, 0], ["Np", "1g", 0.5, 0, 0.5], ["S", "2m", 0.2967, 0, 0.7168], ["S", "2n", 0.2945, 0.5, 0.2904]], "relaxed_in": "r²SCAN+rVV10", "starting_structure": "a calculated one from the Alexandria database"}, "ground_state": {"method": "r²SCAN+rVV10", "program": "our DFT code", "energy_above_hull_meV_per_atom": 76, "magnetic_order": "antiferromagnetic"}, "run_times": {"this_property": ["Our DFT code, r²SCAN+rVV10 single point with Bader charges (16 atoms, 100 k-points, spin-polarised): 59 s on 16 vCPUs (Intel Xeon)."]}}